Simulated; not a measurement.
{"formula": "Tm5Ru2", "space_group": "C2/c", "property": "relaxed structure and formation energy", "method": {"name": "r²SCAN", "program": "our DFT code", "known_error": "On compounds of trivalent lanthanides with 4f in the core in our tests, it missed measured volumes by 1.5% and five formation enthalpies by 0.1 eV per atom on average. Its competing phases and elements may have used one too. Put on one zero, their energies agreed within 0.13 meV per atom in nine of ten, but about one magnetic run in fifty ended in another state."}, "notes": ["A learned potential took the relaxation's first steps, and DFT finished it. No distortion of lower symmetry was looked for, except any that an order of spins or orbitals brings, so the crystal may be unstable against one.", "The hull is built from a list of measured and predicted phases of these elements, in the same method. Most of those were relaxed by a learned potential and then loosely by DFT, which in a few left the potential's cell as it was.", "The states at the Fermi level are averaged over about 0.1 eV.", "A label such as Tm1 counts that element's sites, in the structure's order.", "Our list of phases has no other structure of this formula, so none was compared.", "Tm is calculated as trivalent, with its 4f electrons held in the core, so their moment and levels are left out. Its PAW file is pslibrary's, regenerated with an added f projector that was set by agreement with VASP."], "values": {"formation_energy_eV_per_atom": -0.422, "energy_above_hull_meV_per_atom": 0, "band_gap_eV": 0.0, "states_at_fermi_level_per_eV_per_atom": 0.68, "unenhanced_sommerfeld_coefficient_mJ_per_K2_per_mol_of_atoms": 1.61, "density_g_per_cm3": 10.24, "volume_Å3_per_atom": 24.25, "magnetic_order_without_4f_moments": "none", "dimensions_of_bonding": 3, "is_polar": false, "nearest_neighbours_Å": {"Tm–Ru": 2.68}, "neighbours": {"Tm1": "4 Ru (2 at 2.84 and 2 at 2.89 Å) and 6 Tm (2 at 3.31, 2 at 3.37 and 2 at 3.52 Å)", "Tm2": "3 Ru (1 at 2.68, 1 at 2.73 and 1 at 3.32 Å, the nearest two 137° apart) and 7 Tm at 3.37 to 3.56 Å", "Tm3": "3 Ru (1 at 2.77, 1 at 2.86 and 1 at 2.97 Å) and 7 Tm at 3.31 to 3.56 Å", "Ru": "8 Tm at 2.68 to 3.32 Å"}, "lowest_mixture_of_other_formulas": [{"formula": "Tm7Ru3", "space_group": "Pnma", "share_of_atoms": 0.714, "formation_energy_eV_per_atom": -0.428, "structure_is_by_analogy": true}, {"formula": "Tm3Ru", "space_group": "Pnma", "share_of_atoms": 0.286, "formation_energy_eV_per_atom": -0.387, "structure_is_from": "the Materials Project"}], "energy_above_that_mixture_meV_per_atom": -6}, "structure": {"cell": {"a": 15.381, "b": 6.212, "c": 7.165, "beta": 97.32}, "sites": [["Tm", "4e", 0, 0.0795, 0.25], ["Tm", "8f", 0.093, 0.3866, 0.9132], ["Tm", "8f", 0.2167, 0.0753, 0.3162], ["Ru", "8f", 0.1107, 0.2154, 0.5764]], "relaxed_in": "r²SCAN", "before_relaxation": {"source": "a calculated one from the Materials Project", "space_group": "C2/c", "cell": {"a": 15.526, "b": 6.241, "c": 7.242, "beta": 97.21}, "sites": [["Tm", "4e", 0, 0.0818, 0.25], ["Tm", "8f", 0.0933, 0.3842, 0.916], ["Tm", "8f", 0.2175, 0.0769, 0.3155], ["Ru", "8f", 0.1098, 0.2126, 0.5763]]}}, "notes_on_the_results": {"notes": ["The formation energy is relative to hcp Tm (with weak ferromagnetic 5d moments in r²SCAN; another order or stacking of that metal may lie slightly lower) and hcp Ru.", "The relaxed crystal is itself among the listed phases, one from the Materials Project, and the Materials Project or the COD lists a sample in its space group.", "Formation energies here have false steps from one lanthanide to the next. The energy above the hull mostly cancels these steps. These calculations overstate the lanthanides' contraction. In our r²SCAN tests against measured cells, insulators' volumes were typically 2% too large with Pr or Nd and 1 to 2% too small with Dy to Tm, against 0.5% too large with Y, La or Lu.", "No lower state came from starting with parallel or opposed spins.", "In r²SCAN the crystal came out without moments, but a metal with much Tm can have a lower state with weak 5d moments, as the element has. Its formation energy, and any height above the hull, would then be slightly too high."]}, "run_times": {"relaxation_and_ground_state": ["The learned potential PET-OMat, first guess at the structure, which DFT may not use (14 atoms): 14 s on 4 vCPUs (AMD EPYC).", "Our DFT code, r²SCAN single point, 2 runs (14 atoms): 19 s (100 k-points, light settings) and 45 s (36 k-points, spin-polarised) on 4 vCPUs (AMD EPYC).", "Our DFT code, r²SCAN single point, 11 runs (14 atoms): from 8 s to 36 s (both of those: 100 k-points, spin-polarised, light settings) on 16 vCPUs (AMD EPYC), summing to 3.7 min.", "Our DFT code, r²SCAN relaxation (14 atoms, 120 k-points, 6 steps): 23 s on 16 vCPUs (AMD EPYC).", "Our DFT code, r²SCAN single point with band energies (14 atoms, 162 k-points, bands at 219 k-points): 21 s on 16 vCPUs (AMD EPYC).", "Together these used 76 vCPU-minutes."]}}